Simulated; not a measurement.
{"formula": "La2Sn3Bi3", "space_group": "Pmmm", "property": "orbital make-up of the electronic states", "method": {"name": "r²SCAN+rVV10, with Löwdin's projections of the states", "program": "our DFT code", "known_error": "In our tests on 61 crystals, our DFT code and VASP agreed within 0.05 eV on a centre and 1 point on a share nine times in ten, but another choice of orbitals often changes a share by 10 to 60% of itself, and typically moves a centre by 0.1 eV, or by 0.3 for an early metal's d and 0.7 for a metal's p."}, "notes": ["Our DFT code projects the states on free atoms' orbitals, made orthogonal by Löwdin's method, and our own script averages over energy, so counts and shares are approximate.", "A shell's centre is the mean energy of the middle 80% of its filled states, over all its element's atoms, and its marks are the means around their 10% and 90% points. Its count includes its share of the bonds, so a formally empty shell has one too.", "Energies are from the Fermi level, and states are counted down to −12 eV, or −17 for La 5d, Sn 5s, Sn 5p, Bi 6s and Bi 6p. A shell may have gaps between its marks, so its centre is a mean and needn't be a level. Weight in a distant band can pull a mark far out, and the centre too.", "Densities of states are of both spins, and are converged to about 5%, except beside narrow peaks and in dips. Those at the Fermi level are averaged over about 0.1 eV, so beside a steep edge they take in its tail.", "The rest of the states lies in shells that aren't named, such as most elements' outer s, or in no orbital, as between the atoms. Most metals' empty p shells aren't projected on, so their neighbours' counts and shares take in part of that weight.", "The d shell of La is wide enough to take in part of the neighbours' states, so its weight in the filled states and at the Fermi level can be too high.", "The f shell of La is empty in the free atom, so its count is mixed in from other states, and its weight in the filled states and at the Fermi level depends much on the projection.", "These states are calculated without spin–orbit coupling, which would split Bi 6p and Sn 5p."], "values": {"filled_shells": {"La 5d": {"electrons_per_atom": 2.2, "centre_eV": -2.89, "lower_mark_eV": null, "upper_mark_eV": -0.5}, "La 4f": {"electrons_per_atom": 0.2, "centre_eV": -1.12, "lower_mark_eV": -4.1, "upper_mark_eV": -0.1}, "Sn 5s": {"electrons_per_atom": 1.6, "centre_eV": -6.96, "lower_mark_eV": -8.8, "upper_mark_eV": -2.3}, "Sn 5p": {"electrons_per_atom": 2.4, "centre_eV": -2.61, "lower_mark_eV": -6.9, "upper_mark_eV": -0.5}, "Bi 6s": {"electrons_per_atom": 1.8, "centre_eV": -10.98, "lower_mark_eV": -12.0, "upper_mark_eV": -6.1}, "Bi 6p": {"electrons_per_atom": 3.1, "centre_eV": -2.76, "lower_mark_eV": -5.8, "upper_mark_eV": -0.7}}, "states_at_the_fermi_level_per_eV_per_atom": 0.7, "mean_states_per_eV_per_atom_in_ranges_from_the_fermi_level": {"−1.5 to 0 eV": 0.51, "−0.3 to 0 eV": 0.61, "0 to 0.3 eV": 0.64, "0 to 1.5 eV": 0.56}, "shares_at_the_fermi_level_percent": {"Sn 5p": 33, "Bi 6p": 27, "La 5d": 20, "La 4f": 9, "Sn 5s": 5, "Bi 6s": 3, "the rest": 4}, "states_at_the_fermi_level_per_eV_per_atom_of_its_element": {"La 5d": 0.55, "La 4f": 0.24, "Sn 5s": 0.097, "Sn 5p": 0.62, "Bi 6s": 0.053, "Bi 6p": 0.51}}, "structure": {"cell": {"a": 4.829, "b": 5.059, "c": 9.536}, "sites": [["La", "2q", 0, 0, 0.2473], ["Sn", "1e", 0, 0.5, 0], ["Sn", "2t", 0.5, 0.5, 0.2391], ["Bi", "1b", 0.5, 0, 0], ["Bi", "1d", 0.5, 0, 0.5], ["Bi", "1g", 0, 0.5, 0.5]], "relaxed_in": "r²SCAN+rVV10", "starting_structure": "a calculated one from the Alexandria database"}, "ground_state": {"method": "r²SCAN+rVV10", "program": "our DFT code", "energy_above_hull_meV_per_atom": 62, "magnetic_order": "none"}, "notes_on_the_results": {"notes": ["Part of La 5d lies far down, among the s bands, which pull its lower mark down to −8.7 eV, so that isn't given as a value.", "Within 1.5 eV of the Fermi level the density of states, per eV and atom and averaged over about 0.1 eV, is highest (0.72) at +0.05 eV. Within 1.5 eV of the Fermi level it is lowest (0.39) at −1.30 eV.", "The remaining notes are on the crystal's structure and ground state.", "Another structure of this formula, one from Alexandria in space group Pmmm too but with its atoms arranged differently, lies 5 meV per atom below the crystal."]}, "run_times": {"this_property": ["Our DFT code, r²SCAN+rVV10 single point with density of states (8 atoms, 224 k-points, 1,274-point k-mesh for the density of states): 40 s on 16 vCPUs (Intel Xeon)."]}}